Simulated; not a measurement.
{"formula": "V3MoMn4", "space_group": "Pmmm", "property": "relaxed structure and formation energy", "method": {"name": "r²SCAN", "program": "dft", "known_error": "On magnetic metals in our tests, it missed measured formation enthalpies by 0.08 eV per atom and volumes by 2% on average. Its competing phases and elements may have used any of our builds. Put on one zero, their energies agreed within 0.13 meV per atom in nine of ten, but about one magnetic run in fifty ended in another state."}, "notes": ["A learned potential took the relaxation's first steps, and DFT finished it. No distortion of lower symmetry was looked for, except any that an order of spins or orbitals brings, so the crystal may be unstable against one.", "The hull is built from a list of measured and predicted phases of these elements, in the same method. Most of those were relaxed by a learned potential and then loosely by DFT, which in a few left the potential's cell as it was.", "In our tests the cohesive energies of 22 transition metals missed by 0.4 eV per atom on average, and a compound carries its elements' errors in proportion.", "The states at the Fermi level are averaged over about 0.1 eV.", "A label such as V1 counts that element's sites, in the structure's order.", "The formation energy is relative to bcc V, bcc Mo and antiferromagnetic δ-Mn (lower in r²SCAN than its usual form).", "Our list of phases has no other structure of this formula, so none was compared.", "r²SCAN can give a metal moments that are too large, or that the real one lacks, and can choose the wrong order.", "r²SCAN's large moments on V made several metals' volumes over 5% too large in our tests."], "structure": {"cell": {"a": 2.979, "b": 4.275, "c": 8.572}, "sites": [["V", "1a", 0, 0, 0], ["V", "2r", 0, 0.5, 0.2479], ["Mo", "1c", 0, 0, 0.5], ["Mn", "1f", 0.5, 0.5, 0], ["Mn", "1h", 0.5, 0.5, 0.5], ["Mn", "2s", 0.5, 0, 0.2468]], "relaxed_in": "r²SCAN", "before_relaxation": {"source": "a calculated one from the Alexandria database", "space_group": "Pmmm", "cell": {"a": 2.908, "b": 4.114, "c": 8.21}, "sites": [["V", "1a", 0, 0, 0], ["V", "2r", 0, 0.5, 0.2446], ["Mo", "1c", 0, 0, 0.5], ["Mn", "1f", 0.5, 0.5, 0], ["Mn", "1h", 0.5, 0.5, 0.5], ["Mn", "2s", 0.5, 0, 0.2441]]}}, "values": {"formation_energy_eV_per_atom": -0.103, "energy_above_hull_meV_per_atom": 71, "cohesive_energy_eV_per_atom": 4.17, "band_gap_eV": 0.0, "states_at_fermi_level_per_eV_per_atom": 0.72, "unenhanced_sommerfeld_coefficient_mJ_per_K2_per_mol_of_atoms": 1.69, "density_g_per_cm3": 7.13, "volume_Å3_per_atom": 13.65, "magnetic_order": "ferrimagnetic", "kind_of_order_is_decided_in_this_method": true, "net_moment_μB_per_formula_unit": 1.92, "dimensions_of_bonding": 3, "is_polar": false, "nearest_neighbours_Å": {"V–Mn": 2.59, "Mo–Mn": 2.61}, "neighbours": {"V1": "8 Mn (4 at 2.59 and 4 at 2.61 Å) and 6 V (2 at 2.98 and 4 at 3.01 Å)", "V2": "8 Mn (2 at 2.59, 4 at 2.61 and 2 at 2.62 Å), 4 V (2 at 2.98 and 2 at 3.01 Å) and 2 Mo at 3.04 Å", "Mo": "8 Mn (4 at 2.61 and 4 at 2.63 Å), 2 Mo at 2.98 Å and 4 V at 3.04 Å", "Mn1": "8 V (4 at 2.59 and 4 at 2.61 Å) and 6 Mn (2 at 2.98 and 4 at 3.01 Å)", "Mn2": "4 Mo at 2.61 Å, 4 V at 2.62 Å and 6 Mn (2 at 2.98 and 4 at 3.05 Å)", "Mn3": "6 V (2 at 2.59 and 4 at 2.61 Å), 2 Mo at 2.63 Å and 6 Mn (2 at 2.98, 2 at 3.01 and 2 at 3.05 Å)"}, "lowest_mixture_of_other_formulas": [{"formula": "VMn2", "space_group": "I4/mmm", "share_of_atoms": 0.45, "formation_energy_eV_per_atom": -0.161, "structure_is_by_analogy": true}, {"formula": "VMn", "space_group": "Pm-3m", "share_of_atoms": 0.4, "formation_energy_eV_per_atom": -0.224, "structure_is_from": "the Materials Project"}, {"formula": "VMo5", "space_group": "Cmmm", "share_of_atoms": 0.15, "formation_energy_eV_per_atom": -0.078, "structure_is_from": "Alexandria"}], "energy_above_that_mixture_meV_per_atom": 71}, "run_times": {"relaxation_and_ground_state": ["The learned potential PET-OMat, first guess at the structure, which DFT may not use (8 atoms): 7 s on 4 vCPUs (Intel Xeon).", "r²SCAN single point, 2 runs (8 atoms, spin-polarised): 57 s (96 k-points) and 95 s (252 k-points, light settings) on 4 vCPUs (Intel Xeon).", "r²SCAN relaxation, 6 runs: from 6 s (8 atoms, 324 k-points, 7 steps) to 89 s (16 atoms, 162 k-points, spin-polarised, 11 steps) on 16 vCPUs, summing to 4.0 min.", "r²SCAN single point, 50 runs (8 atoms): from 12 s (288 k-points, light settings) to 89 s (288 k-points, spin-polarised, light settings) on 4 vCPUs (Intel Xeon), summing to 31 min.", "r²SCAN single point, 16 runs (spin-polarised): from 10 s to 66 s (both of those: 16 atoms, 144 k-points, light settings) on 16 vCPUs, summing to 6.3 min.", "r²SCAN single point with band energies (8 atoms, 768 k-points, bands at 342 k-points, spin-polarised): 14 s on 16 vCPUs (AMD EPYC).", "Together these used 5.1 vCPU-hours."]}}